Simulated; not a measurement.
{"formula": "LaIrF6", "space_group": "Fm-3m", "property": "band gap", "method": {"name": "HSE06, without phonons or spin–orbit coupling, but for the values that name the coupling", "program": "dft", "known_error": "We have no test on such crystals, and in our tests on nine compounds of Pd, Pt or Ir without moments, none an oxide, fluoride or chloride, HSE06 missed the measured gap by 0.3 eV on average, either way."}, "notes": ["If this gap lies between the filled and the empty d levels of Ir, excitations within that shell can absorb light far below it.", "The change that spin–orbit coupling makes to the gap is from HSE06 made self-consistent with it."], "structure": {"cell": {"a": 8.646}, "sites": [["La", "4a", 0, 0, 0], ["Ir", "4b", 0.5, 0.5, 0.5], ["F", "24e", 0.2685, 0, 0]], "relaxed_in": "r²SCAN", "starting_structure": "a calculated one from the Alexandria database"}, "values": {"band_gap_eV": 4.45, "gap_type": "indirect, but nearly direct", "valence_top_at": "X", "conduction_bottom_at": "Γ", "least_direct_gap_eV": 4.47, "least_direct_gap_at": "X", "band_gap_with_spin_orbit_eV": 4.15, "gap_type_with_spin_orbit": "indirect", "least_direct_gap_with_spin_orbit_eV": 4.19}, "ground_state": {"method": "r²SCAN", "program": "dft", "energy_above_hull_meV_per_atom": 105, "band_gap_eV": 2.82, "band_gap_with_spin_orbit_eV": 2.53, "magnetic_order": "none"}, "run_times": {"this_property": ["HSE06 single point (8 atoms, 4×4×4 k-mesh): 11 s on 16 vCPUs (AMD EPYC).", "HSE06 single point with band energies (8 atoms, 3×3×3 k-mesh, bands at 2 k-points): 9 s on 16 vCPUs (AMD EPYC).", "HSE06+SOC single point with band energies (8 atoms, 3×3×3 k-mesh, bands at 2 k-points): 49 s on 16 vCPUs (AMD EPYC).", "Together these used 18 vCPU-minutes."]}}